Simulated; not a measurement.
{"property": "hyperfine couplings of a paramagnetic defect, as ESR and ENDOR would see them", "host": "α-quartz SiO₂", "formula": "SiO2", "defect": "C on a site of Si next to an interstitial Na", "symbol": "C_Si–Na_i", "charge": 0, "spin_S": "1/2", "method": "Every coupling is calculated by DFT, and not measured, in the plane-wave PAW program VASP 6.6.1 (a patched build), with the tensors as in Szász, Hornos, Marsman and Gali (Phys. Rev. B 88, 075202). Each is under its method's name: the screened hybrid HSE06; DD-PBE0, an unscreened hybrid with a share of 1/ε∞ = 0.417 of exact exchange (with ε∞ from r²SCAN in our DFT code); the meta-GGA r²SCAN; or the GGA PBEsol. With less exact exchange a trapped carrier tends to spread further. The cell has 144 sites, on r²SCAN's lattice from our DFT code, with the Γ point alone, a cutoff of 400 eV and the PAW files C, Na_pv, O and Si_GW. The starting structure and the spin came from an earlier search over sites, shapes and spins, in r²SCAN and HSE06 in our DFT code. HSE06 relaxed it at that spin, aiming at forces under 0.05 eV/Å. Each method was then made self-consistent at that one structure and spin, from HSE06's orbitals. The contact term includes VASP's perturbative term for the core's polarisation at C and O, which VASP finds with a GGA's potential in every method. It leaves out the frozen core's polarisation at Na and Si. The calculation is scalar-relativistic, with no spin–orbit coupling, and so has no g shift and no orbital term. It has no vibrations either. Nuclear spins, moments and abundances are from EasySpin's table, after Stone (IAEA INDC(NDS)-0658 and 0650).", "lab_check": "For nuclei other than transition-metal guests' own, the method passed its check against 73 measured couplings of 45 centres: HSE06's median error in a coupling's size was 7%, with 65 within 30%. DD-PBE0's was 7%, r²SCAN's 10% and PBEsol's 19%. HSE06's median error in 16 measured quadrupole couplings' sizes was 8%, and 58 of 71 centres had the point group of their source's model. Signs weren't checked, and many of the measured values were read from abstracts or from others' tables. Another 8 measured centres have no finished calculation.", "known_error": "In tests in HSE06 on a few centres, the largest coupling of the atom with the most spin changed by up to 7% in a cell twice as large (5 centres, in SiC, AlN, Si₃N₄ and HfO₂), by up to 3% with a higher cutoff and finer grids (9 centres), and by under 1% when relaxed further (10). In the first two of those tests, weaker couplings changed by up to 11% and 6%. All of those were at the Γ point. For five more centres in smaller cells of InGaZnO₄, In₂O₃ and ZnO, three of them at a mean-value point, the higher cutoff and finer grids changed none by over 4%. In narrower gaps the spin reaches further, and the errors are larger: for Se⁺ in Si, in PBEsol, 512 sites on a mesh changed the nearest Si's coupling by about 20%, and a weaker one by over a factor of two. Each PAW file was tested on a few small radicals or free ions, against all-electron X2C in PySCF in the same functional, with the coupling's operator by our own code. Each isotope below has VASP's error in a for the worst test with s-like spin, and for the worst with pure p or d spin, whose a comes from polarisation alone, where there was such a test. Those errors are percentages of the all-electron HSE06 value, and a positive one lies on the side away from zero. With p or d spin, much of r²SCAN's and PBEsol's difference from HSE06 in a is this error in the core's treatment, so b and the atoms' spins compare the functionals more fairly. The field gradients weren't tested in that way. Quadrupole couplings of B, Zn, Ga, Ge and In may be somewhat off. Searching 61 defects again, with three times the random moves, found a lower state at 7 of their 183 stable charges (4%).", "definitions": "Couplings are for H = S·A·I, with the state's whole spin S, and include the sign of the isotope's magnetic moment. The isotropic part a is the contact term. The axial part b is half of the dipolar principal value of largest size, so an axial tensor has a + 2b along its axis and a − b across it. At g = 2, 28.0 MHz splits a line by 1 mT. Vzz is the electric field gradient's principal value of largest size, and η is |Vxx − Vyy|/|Vzz|. In the methods other than HSE06, b and Vzz are from the principal values whose axes lie nearest to HSE06's. An atom's spin is the net spin, in electrons, of all the space that is nearer to it than to any other atom, so a vacancy's is shared among its neighbours. The parts by angular momentum are those within its PAW sphere, which misses much of a diffuse orbital and can take in some of a neighbour's. Places are in Å from the defect's middle. They and the axes are in the Cartesian frame of the primitive cell below. A small v is a vacancy.", "structure_in_HSE06": {"in_words": "One Na lies between the sites, with 6 O at 2.10 to 2.77 Å. One C lies between the sites, with 3 O at 1.32 to 1.38 Å. A 4-fold site of Si is empty, 1.96 Å from the Na and 1.10 Å from the C. Those two atoms are 2.91 Å apart.", "atoms_as_element_x_y_z_spin": ["Na -1.45 0.17 0.69 0.00", "C 1.11 -0.41 -0.57 0.67", "O 1.61 0.64 -1.20 0.09", "O 1.26 -0.42 0.79 0.08", "O -0.17 -0.76 -0.95 0.08", "O -0.47 1.96 0.23 0.00"]}, "spin_on_all_atoms_by_element": {"HSE06": {"C": 0.67, "Na": 0.01, "O": 0.29, "Si": 0.03}, "DD-PBE0": {"C": 0.69, "Na": 0.0, "O": 0.28, "Si": 0.03}, "r²SCAN": {"C": 0.68, "Na": 0.01, "O": 0.28, "Si": 0.03}, "PBEsol": {"C": 0.63, "Na": 0.01, "O": 0.32, "Si": 0.04}}, "isotopes": {"¹³C": {"I": "1/2", "γ/2π_MHz/T": 10.708, "natural_abundance_percent": 1.07, "tests_on_radicals": {"with s-like spin": {"all_electron_a_in_HSE06_MHz": 288, "VASP's_error_percent": {"HSE06": 1, "r²SCAN": 9, "PBEsol": 5}}, "with pure p spin": {"all_electron_a_in_HSE06_MHz": 83.2, "VASP's_error_percent": {"HSE06": 5, "r²SCAN": 40, "PBEsol": 19}}, "VASP's_error_in_b_in_HSE06_percent": 3}}, "²³Na": {"I": "3/2", "γ/2π_MHz/T": 11.269, "Q_barn": 0.104, "natural_abundance_percent": 100.0, "tests_on_radicals": {"with s-like spin": {"all_electron_a_in_HSE06_MHz": 877, "VASP's_error_percent": {"HSE06": -3, "r²SCAN": -13, "PBEsol": -3}}}}, "¹⁷O": {"I": "5/2", "γ/2π_MHz/T": -5.774, "Q_barn": -0.0256, "natural_abundance_percent": 0.038, "tests_on_radicals": {"with s-like spin": {"all_electron_a_in_HSE06_MHz": -275, "VASP's_error_percent": {"HSE06": 3, "r²SCAN": 15, "PBEsol": 6}}, "with pure p spin": {"all_electron_a_in_HSE06_MHz": -58.8, "VASP's_error_percent": {"HSE06": 5, "r²SCAN": 69, "PBEsol": 19}}, "VASP's_error_in_b_in_HSE06_percent": 2}}, "²⁹Si": {"I": "1/2", "γ/2π_MHz/T": -8.465, "natural_abundance_percent": 4.6832, "tests_on_radicals": {"with s-like spin": {"all_electron_a_in_HSE06_MHz": -416, "VASP's_error_percent": {"HSE06": 1, "r²SCAN": -5, "PBEsol": 2}}, "with pure p spin": {"all_electron_a_in_HSE06_MHz": -145, "VASP's_error_percent": {"HSE06": 3, "r²SCAN": -15, "PBEsol": 8}}, "VASP's_error_in_b_in_HSE06_percent": -1}}}, "about_the_shells": "No symmetry was imposed on the runs. The approximate point group has those of the crystal's operations that keep the nearby atoms within 0.07 Å (0.2 Å in a flexible network, if its bonds match), and the main spins and their couplings within 15%, in HSE06 or on a mesh if one was run. Spins and tensors are averaged over it, since the supercell and its k-point often have less symmetry than the defect. Where they split like nuclei by more than that, the group found is too low. A shell is the nuclei of one element that lie about as far from the defect's middle and whose principal values match within about 5% of the largest, by symmetry or by chance. Its values are their mean, and its place, neighbours and axis are those of one of them. Only the defect's own atoms, those with the most spin and the most strongly coupled are given, and none that lies nearly as close to the defect's image in the next cell. The values are for one frozen structure, whose spin can be gathered on fewer atoms than ESR finds. A real centre that hops or tunnels between like distortions shows their average, and one on another of the host's sites may differ.", "approximate_point_group": "C1", "shells": [{"nucleus": "¹³C", "count": 1, "role": "the defect's own and the one with the most spin in HSE06", "place_Å": "1.11 -0.41 -0.57", "neighbours": "3 O at 1.32 to 1.38 Å", "spin_on_each_atom": {"HSE06": 0.674, "DD-PBE0": 0.694, "r²SCAN": 0.678, "PBEsol": 0.63}, "spin_in_its_sphere_in_HSE06": {"s": 0.072, "p": 0.353}, "isotropic_a_MHz": {"HSE06": 468, "DD-PBE0": 491, "r²SCAN": 520, "PBEsol": 417}, "core's_part_of_a_in_HSE06_MHz": -73.6, "axial_b_MHz": {"HSE06": 71.9, "DD-PBE0": 74.1, "r²SCAN": 74.2, "PBEsol": 65.5}, "principal_values_in_HSE06_MHz": [612, 397, 396], "axis_of_b_in_HSE06": "-0.57 0.75 0.34"}, {"nucleus": "²³Na", "count": 1, "role": "the defect's own", "place_Å": "-1.45 0.17 0.69", "from_the_nearest_atom_with_the_most_spin_Å": 2.91, "neighbours": "6 O at 2.10 to 2.77 Å", "spin_on_each_atom": {"HSE06": 0.005, "DD-PBE0": 0.004, "r²SCAN": 0.005, "PBEsol": 0.007}, "spin_in_its_sphere_in_HSE06": {"s": 0.001}, "isotropic_a_MHz": {"HSE06": 9.59, "DD-PBE0": 7.91, "r²SCAN": 10.5, "PBEsol": 13.9}, "axial_b_MHz": {"HSE06": 0.83, "DD-PBE0": 0.81, "r²SCAN": 0.82, "PBEsol": 0.86}, "principal_values_in_HSE06_MHz": [11.2, 8.9, 8.61], "axis_of_b_in_HSE06": "0.71 -0.38 -0.60", "quadrupole_coupling_eQVzz/h_MHz": {"HSE06": -6.61, "DD-PBE0": -6.6, "r²SCAN": -6.41, "PBEsol": -6.2}, "η_in_HSE06": 0.51}, {"nucleus": "¹⁷O", "count": 1, "place_Å": "1.61 0.64 -1.20", "from_the_nearest_atom_with_the_most_spin_Å": 1.32, "neighbours": "1 C at 1.32 Å and 1 Si at 1.61 Å", "spin_on_each_atom": {"HSE06": 0.09, "DD-PBE0": 0.086, "r²SCAN": 0.086, "PBEsol": 0.1}, "spin_in_its_sphere_in_HSE06": {"s": 0.009, "p": 0.056}, "isotropic_a_MHz": {"HSE06": -84.1, "DD-PBE0": -83.4, "r²SCAN": -93.2, "PBEsol": -84.5}, "core's_part_of_a_in_HSE06_MHz": 9.23, "axial_b_MHz": {"HSE06": -14.9, "DD-PBE0": -14.7, "r²SCAN": -14.6, "PBEsol": -15.2}, "principal_values_in_HSE06_MHz": [-114, -69.5, -68.8], "axis_of_b_in_HSE06": "-0.53 0.78 0.34", "quadrupole_coupling_eQVzz/h_MHz": {"HSE06": -10.3, "DD-PBE0": -10.5, "r²SCAN": -10.1, "PBEsol": -9.73}, "η_in_HSE06": 0.16}, {"nucleus": "²⁹Si", "count": 1, "place_Å": "1.80 2.12 -1.81", "from_the_nearest_atom_with_the_most_spin_Å": 2.9, "neighbours": "4 O at 1.61 to 1.62 Å", "spin_on_each_atom": {"HSE06": 0.019, "DD-PBE0": 0.017, "r²SCAN": 0.02, "PBEsol": 0.023}, "spin_in_its_sphere_in_HSE06": {"s": 0.005, "p": 0.008, "d": 0.004}, "isotropic_a_MHz": {"HSE06": -50.0, "DD-PBE0": -45.0, "r²SCAN": -54.2, "PBEsol": -60.1}, "axial_b_MHz": {"HSE06": -3.71, "DD-PBE0": -3.54, "r²SCAN": -3.83, "PBEsol": -3.98}, "principal_values_in_HSE06_MHz": [-57.4, -46.4, -46.3], "axis_of_b_in_HSE06": "-0.49 -0.58 0.65"}, {"nucleus": "¹⁷O", "count": 1, "place_Å": "-0.17 -0.76 -0.95", "from_the_nearest_atom_with_the_most_spin_Å": 1.38, "neighbours": "1 C at 1.38 Å, 1 Si at 1.65 Å and 1 Na at 2.28 Å", "spin_on_each_atom": {"HSE06": 0.079, "DD-PBE0": 0.076, "r²SCAN": 0.078, "PBEsol": 0.083}, "spin_in_its_sphere_in_HSE06": {"s": 0.002, "p": 0.055}, "isotropic_a_MHz": {"HSE06": -12.1, "DD-PBE0": -12.8, "r²SCAN": -20.0, "PBEsol": -10.5}, "core's_part_of_a_in_HSE06_MHz": 10.7, "axial_b_MHz": {"HSE06": -15.2, "DD-PBE0": -15.2, "r²SCAN": -15.4, "PBEsol": -14.7}, "principal_values_in_HSE06_MHz": [-42.4, 3.29, 2.84], "axis_of_b_in_HSE06": "0.84 -0.53 -0.10", "quadrupole_coupling_eQVzz/h_MHz": {"HSE06": -9.02, "DD-PBE0": -9.18, "r²SCAN": -8.9, "PBEsol": -8.59}, "η_in_HSE06": 0.52}, {"nucleus": "¹⁷O", "count": 1, "place_Å": "1.26 -0.42 0.79", "from_the_nearest_atom_with_the_most_spin_Å": 1.37, "neighbours": "1 C at 1.37 Å, 1 Si at 1.65 Å and 1 Na at 2.77 Å", "spin_on_each_atom": {"HSE06": 0.084, "DD-PBE0": 0.081, "r²SCAN": 0.082, "PBEsol": 0.089}, "spin_in_its_sphere_in_HSE06": {"s": 0.001, "p": 0.059}, "isotropic_a_MHz": {"HSE06": -6.27, "DD-PBE0": -7.33, "r²SCAN": -13.5, "PBEsol": -4.05}, "core's_part_of_a_in_HSE06_MHz": 11.6, "axial_b_MHz": {"HSE06": -16.3, "DD-PBE0": -16.3, "r²SCAN": -16.4, "PBEsol": -15.9}, "principal_values_in_HSE06_MHz": [-38.8, 10.3, 9.68], "axis_of_b_in_HSE06": "-0.49 0.58 0.65", "quadrupole_coupling_eQVzz/h_MHz": {"HSE06": -9.1, "DD-PBE0": -9.27, "r²SCAN": -9.0, "PBEsol": -8.64}, "η_in_HSE06": 0.48}, {"nucleus": "²⁹Si", "count": 1, "place_Å": "1.78 -1.75 1.61", "from_the_nearest_atom_with_the_most_spin_Å": 2.65, "neighbours": "4 O at 1.60 to 1.65 Å", "spin_on_each_atom": {"HSE06": 0.004, "DD-PBE0": 0.003, "r²SCAN": 0.004, "PBEsol": 0.005}, "spin_in_its_sphere_in_HSE06": {"s": 0.002, "p": 0.003, "d": 0.001}, "isotropic_a_MHz": {"HSE06": -18.1, "DD-PBE0": -16.6, "r²SCAN": -17.6, "PBEsol": -20.3}, "axial_b_MHz": {"HSE06": -2.02, "DD-PBE0": -1.94, "r²SCAN": -2.01, "PBEsol": -2.17}, "principal_values_in_HSE06_MHz": [-22.1, -16.1, -16.0], "axis_of_b_in_HSE06": "0.09 -0.53 0.85"}, {"nucleus": "²⁹Si", "count": 1, "place_Å": "-0.54 -2.00 -1.98", "from_the_nearest_atom_with_the_most_spin_Å": 2.69, "neighbours": "4 O at 1.60 to 1.65 Å", "spin_on_each_atom": {"HSE06": 0.004, "DD-PBE0": 0.003, "r²SCAN": 0.004, "PBEsol": 0.005}, "spin_in_its_sphere_in_HSE06": {"s": 0.002, "p": 0.002, "d": 0.001}, "isotropic_a_MHz": {"HSE06": -16.4, "DD-PBE0": -15.1, "r²SCAN": -16.2, "PBEsol": -18.4}, "axial_b_MHz": {"HSE06": -1.85, "DD-PBE0": -1.79, "r²SCAN": -1.85, "PBEsol": -1.98}, "principal_values_in_HSE06_MHz": [-20.1, -14.6, -14.5], "axis_of_b_in_HSE06": "0.68 0.51 0.53"}], "agreement_between_methods": {"about": "Each is against HSE06. The overlap is 1 − Σ|s − s′|/Σ(|s| + |s′|) over all atoms, and is 1 where their spins are the same. The counts and the mean are over the shells above that have a principal value of 5 MHz or more in HSE06, and the mean is of the changes' sizes, in the principal value whose axis lies nearest to that of HSE06's largest.", "DD-PBE0": {"overlap_of_the_atoms'_spins": 0.98, "shells_with_the_same_sign_of_a": "8 of 8", "same_strongest_shell": true, "mean_change_in_the_largest_principal_value_percent": 6}, "r²SCAN": {"overlap_of_the_atoms'_spins": 0.99, "shells_with_the_same_sign_of_a": "8 of 8", "same_strongest_shell": true, "mean_change_in_the_largest_principal_value_percent": 9}, "PBEsol": {"overlap_of_the_atoms'_spins": 0.96, "shells_with_the_same_sign_of_a": "8 of 8", "same_strongest_shell": true, "mean_change_in_the_largest_principal_value_percent": 13}}, "host_crystal": {"space_group": "P3_221", "primitive_cell_Å": ["4.9192 0.0000 0.0000", "-2.4596 4.2602 0.0000", "0.0000 0.0000 5.4160"], "supercell_matrix": [[-2, 1, 0], [-2, -3, 0], [2, 1, 2]], "nearest_image_Å": 13}, "run_times": ["a rough start in PBEsol or PBEsol+U, an HSE06 relaxation, and the couplings in HSE06 and then in the three other methods, in VASP (145 atoms): 3,057 s on 16 vCPUs (Intel Xeon)."]}